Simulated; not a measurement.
{"formula": "Ca2Au7Ge2", "space_group": "C2/m", "property": "Bader charges", "method": {"name": "r²SCAN, with Bader's analysis of the density", "program": "our DFT code", "known_error": "In our tests on over 100 crystals, our DFT code's and VASP's mean charges of an element differed by 0.01 e in the median, and by about 0.3 e at most, in perchlorates, where our DFT code's match a calculation with all the electrons."}, "notes": ["Sites are numbered by element in the order of the structure's list, and are given only where an element's atoms differ by 0.05 e or more.", "A Bader charge is not an oxidation state: in a salt it's usually smaller, and in an alloy it also counts how the atoms share the space.", "Our own script averages the atoms' charges, and gives any maximum of the density on a bond between two like atoms of a non-metal or metalloid to those atoms.", "Electrons between the atoms, as in an electride, count as an atom's unless the density has a maximum there.", "The values leave out spin–orbit coupling."], "structure": {"cell": {"a": 10.455, "b": 9.16, "c": 5.38, "beta": 117.83}, "sites": [["Ca", "4g", 0, 0.237, 0], ["Au", "2c", 0, 0, 0.5], ["Au", "4i", 0.2992, 0, -0.0101], ["Au", "8j", 0.1581, 0.2659, 0.6453], ["Ge", "4i", 0.2481, 0, 0.4746]], "relaxed_in": "r²SCAN", "starting_structure": "a calculated one from the Alexandria database"}, "values": {"mean_charges_e": {"Ca": 1.47, "Au": -0.5, "Ge": 0.29}, "charges_of_unlike_sites_e": {"Au1": -0.54, "Au2": -0.46, "Au3": -0.52}, "mean_basin_volumes_Å3": {"Ca": 13.7, "Au": 23.4, "Ge": 18.3}}, "ground_state": {"method": "r²SCAN", "program": "our DFT code", "energy_above_hull_meV_per_atom": 93, "magnetic_order": "none"}, "run_times": {"this_property": ["Our DFT code, r²SCAN single point with Bader charges (11 atoms, 441 k-points): 27 s on 16 vCPUs (Intel Xeon)."]}}